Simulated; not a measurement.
{"formula": "Sr2Bi2O2Se3", "space_group": "C2/m", "property": "point defect", "of": {"defect": "Sn on Bi's site"}, "method": {"name": "DD-RSH-CAM supercell at one k-point, with the atoms held where r²SCAN left them after a search in PBEsol, and corrected for its size", "program": "VASP 6.6.1, with our DFT code for the band gap and the permittivities, our DFT code for the step to the valence-band top, and pydefect 0.10.1 for the correction", "known_error": "Seventeen donors' levels were 0.19 eV from measured ones on average, but the six deeper than 0.1 eV were 0.4 off and the worst 1.7. Any check of this hybrid's levels against measurement, here or in the notes, used r²SCAN's step from the supercell's highest filled level to the valence-band top. None was repeated with the hybrid's own step, which is used here. That step is calculated in our DFT code, and is taken to be the same in VASP."}, "notes": ["Charges from +1 to −1 were calculated, in a supercell of 54 atoms whose images lie 10.2 Å apart. There, at one mean-value k-point, away from Γ, VASP relaxed nine defect structures with PBEsol, and then, with r²SCAN, the best at each charge that the defect held. A relaxation stops, often at its first step in the second functional, once it is predicted to gain under 4 meV more in the first or 8 meV in the second, and that gain is counted. One that runs out of steps may have up to 50 meV left. The size correction (after Kumagai and Oba) uses a static permittivity of 12 to 83 by axis.", "Only the nearest neighbours are listed, so longer bonds may be left out.", "In our tests on nine oxides of Zn, Cd or main-group metals, DD-RSH-CAM's gap was always wider than the measured one, by 0.7 eV on average. So this gap may be too wide, and levels may lie nearer one edge or both than is given.", "The remaining notes are on the crystal's structure and ground state.", "Without spin–orbit coupling, the gap in r²SCAN of a compound of Pb, Bi or Po can be far wider than the real one, as it is in PbTe and Bi₂Te₃.", "With spin–orbit coupling a gap in r²SCAN is usually too narrow, so it needn't be nearer the real one than the gap without."], "structure": {"cell": {"a": 13.566, "b": 4.101, "c": 9.581, "beta": 123.17}, "sites": [["Sr", "4i", 0.1069, 0, 0.3977], ["Bi", "4i", 0.3086, 0, 0.8624], ["O", "4i", 0.3126, 0, 0.6479], ["Se", "2a", 0, 0, 0], ["Se", "4i", 0.3714, 0, 0.2858]], "relaxed_in": "r²SCAN", "starting_structure": "a measured one from the Crystallography Open Database"}, "values": {"host_band_gap_eV": 1.8, "stable_charges": [1, -1], "further_charges_may_be_stable": true, "transition_levels": [{"charges": "+1/-1", "above_valence_band_eV": 0.58, "below_conduction_band_eV": 1.22}]}, "ground_state": {"method": "r²SCAN", "program": "our DFT code", "energy_above_hull_meV_per_atom": 0, "magnetic_order": "none"}, "notes_on_the_results": {"notes": ["VASP then ran DD-RSH-CAM on three of the defect's structures and on the perfect cell, with the atoms held. Those are the states that were stable in r²SCAN or might become so, and the hybrid hasn't tested any other charge. The valence-band top is the perfect cell's highest level, moved by DD-RSH-CAM's own step from its k-point to the true top, and the gap of 1.8 eV is DD-RSH-CAM's by our DFT code. These values leave out spin–orbit coupling, which narrows the ground state's gap by 0.45 eV. The step from the perfect cell's highest filled level to the valence-band top is 0.49 eV, by two DD-RSH-CAM runs in our DFT code on r²SCAN's structures: the perfect supercell at its one k-point, and the crystal's own cell on a k-mesh. Having only one k-point shifts that level, usually downwards through the exact exchange, and counting the step from it cancels that error. DD-RSH-CAM's share of exact exchange falls from 100% at short range to 12% at long range, which is the inverse of the crystal's electronic permittivity, and is half way between at 0.4 Å.", "As the Fermi level rises through the gap, the defect's charge goes from +1 to −1. (+1/−1) lies 0.58 eV above the valence-band top and 1.22 eV below the conduction-band bottom. It takes more than one electron at once, but there the charge 0 lies 0.08 eV higher, so near that a negative U isn't shown.", "Counting from the valence-band top, the study from r²SCAN's energies, in HSE06's gap of 1.7 eV, has (+1/−1) at 0.48 eV. That puts (+1/−1) 1.21 eV below HSE06's conduction-band bottom. That study's figures are by VASP.", "At a charge of −1, it has 1 O at 2.04 Å and 4 Se at 2.96 to 3.06 Å, where Bi had 1 O at 2.08 Å and 4 Se at 2.90 to 2.99 Å. At a charge of +1, it has 1 O at 2.01 Å and 5 Se at 2.71 to 2.88 Å, where Bi had 1 O at 2.08 Å and 4 Se at 2.90 to 2.99 Å, and one Se atom has moved 0.7 Å towards the defect's site.", "The remaining notes are on the crystal's structure and ground state.", "The crystal's relaxation began in space group P2_1/c with 18 atoms in the primitive cell, and ended within 0.03 Å of the higher symmetry of space group C2/m."]}, "run_times": {"this_property": ["Our DFT code, r²SCAN DFPT permittivity and Born charges with their ground state (9 atoms, 81 k-points, 375-point k-mesh for the density and further k-points of its own for the field's response): 2.3 min on 16 vCPUs (AMD EPYC).", "Our DFT code, RPA@r²SCAN dielectric matrix at one q-point with its ground state (9 atoms, 3 k-points, 931 empty bands, 150 eV screening cutoff): 18 s on 16 vCPUs (AMD EPYC).", "Our DFT code, DD-RSH-CAM single point (9 atoms, 81 k-points): 2.2 min on 16 vCPUs (AMD EPYC).", "Our DFT code, DD-RSH-CAM's screened stand-in single point with band energies (9 atoms, 81 k-points, bands at 5 k-points): 2.6 min on 16 vCPUs (AMD EPYC).", "Our DFT code, r²SCAN single point (9 atoms, 48 k-points): 8 s on 4 vCPUs (AMD EPYC).", "Our DFT code, HSE06 single point with band energies (9 atoms, 81 k-points, bands at 5 k-points): 2.6 min on 16 vCPUs (AMD EPYC).", "Our DFT code, r²SCAN single point with band energies (9 atoms, 108 k-points, bands at 4 k-points): 24 s on 4 vCPUs (AMD EPYC).", "Our DFT code, r²SCAN DFPT Γ-point phonons, permittivity and Born charges with their ground state (9 atoms, 81 k-points, 375-point k-mesh for the density and further k-points of its own for the field's response): 1.9 min on 16 vCPUs (AMD EPYC).", "pydefect, finite-size charge corrections, 10 runs: 2 to 3 s each on 4 vCPUs (AMD EPYC), summing to 25 s.", "Our DFT code, DD-RSH-CAM single point of the perfect supercell for the step to the valence-band top (54 atoms, 1 k-point): 35 s on 16 vCPUs (Intel Xeon).", "Our DFT code, DD-RSH-CAM single point with band edges for the step to the valence-band top (9 atoms, 84 k-points): 27 s on 16 vCPUs (Intel Xeon).", "Its runs, timed or not, include those on the perfect crystal, and the semilocal search for the defect's structures."]}}